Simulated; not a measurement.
{"formula": "Y5Pd2In4", "space_group": "Pbam", "property": "surface energy and work function", "of": {"face": "(1 1 0)", "terminations": ["2 In, with Pd at 0.40 Å beneath it as cut", "In, with Y at 0.37 Å beneath it as cut"]}, "method": {"name": "r²SCAN on a slab", "program": "dft", "known_error": "In our r²SCAN tests, work functions were 0.2 eV too low on average and up to 0.7 (37 faces of 16 crystals), and five elements' mean surface energies within 21% of measurement; compounds' are untested."}, "notes": ["The surface stress is rough: in our test on one face of a metal, it went from 0.8 to 1.9 N/m with the mesh and the thickness.", "The cut breaks 19.2 Y–In (3.22 to 3.40 Å), 5.5 Y–Pd (2.96 Å), 4.1 In–In (3.33 Å), 2.7 Pd–In (2.93 to 3.30 Å) and 2.7 Y–Y (3.44 Å) bonds per nm², for the two new faces together.", "The slab's two sides differ, so its energy and stress are their means, and any pair of numbers is in the order of the terminations.", "The slab is bare and stoichiometric. A learned potential (PET-OMat) chose its cut and starting positions, from which r²SCAN relaxed it, with its middle held. A reconstruction may have been missed, and no other thickness was tried."], "structure": {"cell": {"a": 8.063, "b": 18.204, "c": 3.655}, "sites": [["Y", "2a", 0, 0, 0], ["Y", "4g", 0.117, 0.4171, 0], ["Y", "4g", 0.241, 0.2193, 0], ["Pd", "4h", 0.0248, 0.3044, 0.5], ["In", "4h", 0.0786, 0.8497, 0.5], ["In", "4h", 0.2096, 0.5688, 0.5]], "relaxed_in": "r²SCAN", "starting_structure": "a calculated one from the Materials Project", "slab": {"atoms": 44, "thickness_A": 14.7, "surface_cell": {"a": 3.65, "b": 19.91, "gamma": 90.0}}}, "values": {"mean_surface_energy_J_per_m2": 1.23, "work_function_eV": [4.01, 3.34], "mean_tensile_surface_stress_averaged_over_directions_N_per_m": 0.8, "outer_atoms_move_out_from_slab_middle_A": [{"In": -0.12}, {"In": -0.08}]}, "ground_state": {"method": "r²SCAN", "program": "dft", "energy_above_hull_meV_per_atom": 0, "magnetic_order": "none"}, "notes_on_the_results": {"notes": ["Another cut of this face gives 1.2 J/m², as the mean of its two sides."]}, "run_times": {"this_property": ["The learned potential PET-OMat, first guess at the structure, which DFT may not use (22 atoms): 8 s on 4 vCPUs (AMD EPYC).", "The learned potential PET-OMat, screening and relaxations of candidate slabs, 4 runs (at most 112 atoms): from 44 s (1 face) to 3.5 min (14 faces) on 16 vCPUs, summing to 6.3 min.", "r²SCAN relaxation in a fixed cell, 6 runs (cell with vacuum): from 58 s (22 atoms, 50 k-points, 5 steps) to 2.2 min (44 atoms, 20 k-points, 6 steps) on 16 vCPUs (AMD EPYC), summing to 10 min.", "r²SCAN single point, 10 runs: from 20 s (22 atoms, 405 k-points) to 1.7 min (44 atoms, 45 k-points, cell with vacuum) on 16 vCPUs (AMD EPYC), summing to 11 min.", "Together these used 7.3 vCPU-hours.", "These runs were for 6 cuts of its faces together."]}}